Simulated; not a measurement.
{"formula": "K4NpS5", "space_group": "I4/m", "property": "refractive index and optical absorption", "method": {"name": "r²SCAN+rVV10 by independent particles, moved to HSE06's gap, without excitons, local fields, phonons or spin–orbit coupling", "program": "dft", "known_error": "We have no test on magnets, and in our tests on 54 other crystals with direct gaps over 1.2 eV, it missed the refractive index measured below the gap by 3% on average."}, "notes": ["Spin–orbit coupling, which is left out, splits a partly filled f shell, and may change the gap and this spectrum markedly.", "The onsets share the error of HSE06's gap. We have no test on such magnets, and in our tests on four magnetic dioxides of actinides HSE06 missed the measured gap by 0.3 eV on average.", "The remaining notes are on the crystal's structure and ground state.", "A partly filled 5f shell has several states in r²SCAN, and a calculation can end in one that is up to 0.1 eV per atom above the lowest, with another gap and another ranking of the magnetic orders.", "The ground state's moments on neptunium are the spins alone, without the orbital moments that spin–orbit coupling brings. The real moments on neptunium, and their order, may be quite different, or they may vanish.", "r²SCAN puts the filled 5f levels of neptunium too high and the empty ones too low, so the real gap may be much wider than r²SCAN's.", "With spin–orbit coupling a gap in r²SCAN+rVV10 is usually too narrow, so it needn't be nearer the real one than the gap without.", "r²SCAN+rVV10 can choose the wrong magnetic order, or give one to a crystal that really has none."], "caution": "Some of these results are doubtful; see the notes after them.", "values": {"refractive_index_at_long_wavelengths": 2.31, "electronic_permittivity": 5.35, "refractive_index_at_589_nm": 2.88, "refractive_index_at_589_nm_by_polarisation": {"across c": 2.59, "along c": 3.47}, "birefringence_at_long_wavelengths": 0.058, "birefringence_at_589_nm": 0.881, "abbe_number": null, "onset_of_direct_absorption_at_1_per_μm_eV": 1.78, "onset_above_band_gap_eV": 0.27, "onset_of_direct_absorption_at_10_per_μm_eV": 2.03, "direct_absorption_at_589_nm_per_μm": 23, "efficiency_of_an_ideal_solar_cell_0.5_μm_thick_by_direct_absorption_percent": 23.8}, "structure": {"cell": {"a": 9.736, "c": 5.877}, "sites": [["K", "8h", 0.1956, 0.4057, 0], ["Np", "2a", 0, 0, 0], ["S", "2b", 0, 0, 0.5], ["S", "8h", 0.0817, 0.7571, 0]], "relaxed_in": "r²SCAN+rVV10", "starting_structure": "a calculated one, made by putting other elements into a structure from the Materials Project or the Crystallography Open Database and relaxing it with the learned potential PET-OMat"}, "ground_state": {"method": "r²SCAN+rVV10", "program": "dft", "energy_above_hull_meV_per_atom": 121, "magnetic_order": "antiferromagnetic"}, "notes_on_the_results": {"notes": ["Every transition is moved up by 0.79 eV, which makes the least direct gap 1.53 eV, as in HSE06. The band gap in HSE06 is 1.51 eV, and without phonons nothing is absorbed between the two.", "The transition across r²SCAN+rVV10's least direct gap is forbidden or nearly so: its Kane energy 2|p|²/m is under 0.01 eV. No transition at that point up to 3.0 eV higher has a mean Kane energy of 1 eV.", "Some polarisation reaches 1 per μm at 1.75 eV, and at 1.89 eV all of them do, a spread of 0.14 eV. By axis, it is first reached at 1.76 eV across c and 1.89 eV along c.", "Up to 9 eV, the mean ε₂, smoothed by 0.1 eV, has 8 peaks, of which the lowest in energy and the most prominent are 4.6 at 2.1 eV, 5.1 at 4.2 eV, 4.2 at 5.8 eV and 4.0 at 8.6 eV.", "Light of 589 nm lies above the direct gap, so the index there is the real part of a complex one, which we haven't tested and which can change fast with the wavelength. The mean index doesn't rise from 656 nm to 486, where it is 2.77 and 2.54, so it has no Abbe number.", "The mean indices, the absorption, its onsets and the efficiency are from n and k averaged over the three principal polarisations, whose permittivities are the eigenvalues of the complex tensor. The electronic permittivity is the mean of those eigenvalues in the static limit, and so needn't be the mean index squared. At 589 nm the three polarisations have indices of 2.58, 2.60 and 3.47, and coefficients 4πk/λ of 1.3, 1.4 and 65 per μm. Where the polarisations differ much, a real film or powder can be far from their mean, depending on its grains' size and orientation.", "Sunlight (AM1.5G) offers 28.8 mA/cm² above the band gap of 1.51 eV, of which a film 500 nm thick on a mirror, with no reflection at its front, absorbs 21.5. With only the radiative loss of a perfect absorber with that gap, a film's efficiency would be 23.8%. That is as uncertain as the absorption near the edge.", "The shift exceeds the gap that it corrects, so the strength of the absorption near the edge is uncertain. Where that absorption is strong, the index is uncertain too, even at long wavelengths. In a magnet one shift for all transitions is crude, and those within an ion's own shell, which colour many such crystals, are missing. With Np, spin–orbit coupling could lower the edge by anything from almost nothing to about 1.2 eV, and no value from this spectrum is corrected for that. If p, d or f levels of Np form a band edge, spin–orbit coupling mixes them, which can brighten a weak or forbidden transition, though not one that parity forbids, and can shrink the spread between polarisations. r²SCAN+rVV10 misplaces the f levels of Np, so the transitions from or to them are unreliable.", "The order of its spins splits polarisations that the given structure makes alike, so the spread of the onsets is unsure, and the birefringence may owe something to that order.", "The remaining notes are on the crystal's structure and ground state.", "The crystal's relaxation moved far from the starting structure."]}, "run_times": {"this_property": ["HSE06 single point with band energies (20 atoms, 18 k-points, bands at 6 k-points, spin-polarised): 5.2 min on 32 vCPUs (AMD EPYC).", "PBEsol+U single point, 6 runs (20 atoms, 8 k-points, spin-polarised): 19 to 46 s each on 4 vCPUs, summing to 2.7 min.", "PBEsol+U single point (20 atoms, 8 k-points, spin-polarised): 38 s on 16 vCPUs (Intel Xeon).", "PBEsol+U search for the lowest filling of the orbitals (20 atoms, 8 k-points, spin-polarised, light settings): 61 s on 4 vCPUs (AMD EPYC).", "HSE06 single point (20 atoms, 18 k-points, spin-polarised): 2.7 min on 32 vCPUs (AMD EPYC).", "r²SCAN+rVV10 single point with independent-particle optics, 2 runs (20 atoms, 96 k-points, spin-polarised): 2.2 min (1 k-point for the optics, 55 empty bands) and 52 min (123 empty bands, k·p interpolation between the k-points) on 16 vCPUs (Intel Xeon).", "Together these used 19 vCPU-hours."]}}